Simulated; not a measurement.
{"formula": "BiZn2VO6", "space_group": "P-1", "property": "point defect", "of": {"defect": "Zn vacancy", "site": ["Zn", "2i", 0.2762, 0.9082, 0.5885]}, "method": {"name": "HSE06 supercell at one k-point, with the atoms held where r²SCAN left them after a search in PBEsol, and corrected for its size", "program": "VASP 6.6.1, with our DFT code for the band gap and the permittivities, and pydefect 0.10.1 for the correction", "known_error": "This sort of defect wasn't checked systematically, but donors' levels deeper than 0.1 eV were 0.3 eV from measured ones on average, and anion vacancies' 0.5 eV; it binds localised holes less deeply than our study in r²SCAN, by up to 2 eV in the widest gaps."}, "notes": ["At a charge of 0 or above, the vacancy's holes can bond the anions around it in many ways. So further starting structures brought those anions together, or moved one towards the empty site. The most promising new structures, if any, were also relaxed in r²SCAN, and count where it finds them clearly lower. A still lower one isn't ruled out.", "Each charge's spin was chosen at a k-point that splits degenerate levels, and in PBEsol unless another came close there, so a higher one may be the true one. Only the nearest neighbours are listed, so longer bonds may be left out.", "In such a compound of Bi and V, HSE06's gap may be too wide as well as too narrow, and the levels' depths err with it."], "caution": "Some of these results are doubtful; see the notes after them.", "structure": {"cell": {"a": 5.725, "b": 6.863, "c": 6.897, "alpha": 80.32, "beta": 79.11, "gamma": 80.56}, "sites": [["Bi", "2i", 0.2157, 0.2963, 0.2147], ["Zn", "2i", 0.2762, 0.9082, 0.5885], ["Zn", "2i", 0.2792, 0.3876, 0.6719], ["V", "2i", 0.2284, 0.8052, 0.1148], ["O", "2i", 0.009, 0.3131, 0.8941], ["O", "2i", 0.135, 0.6605, 0.6209], ["O", "2i", 0.1393, 0.9848, 0.279], ["O", "2i", 0.3373, 0.9058, 0.8823], ["O", "2i", 0.3581, 0.1904, 0.494], ["O", "2i", 0.4448, 0.6222, 0.1944]], "relaxed_in": "r²SCAN", "starting_structure": "a calculated one from the Materials Project"}, "values": {"host_band_gap_eV": 4.05, "stable_charges": [2, 1, -2], "further_charges_may_be_stable": true, "transition_levels": [{"charges": "+2/+1", "above_valence_band_eV": 1.09, "below_conduction_band_eV": 2.96}, {"charges": "+1/-2", "above_valence_band_eV": 1.34, "below_conduction_band_eV": 2.7}]}, "ground_state": {"method": "r²SCAN", "program": "our DFT code", "energy_above_hull_meV_per_atom": 3, "magnetic_order": "none"}, "notes_on_the_results": {"notes": ["Charges from +4 to −2 were calculated, in a supercell of 80 atoms whose images lie 10.5 Å apart. There, at one mean-value k-point, away from Γ, VASP relaxed 49 defect structures with PBEsol, and then, with r²SCAN, the best at each charge that the defect held. A relaxation stops, often at its first step in the second functional, once it is predicted to gain under 4 meV more in the first or 8 meV in the second, and that gain is counted. One that runs out of steps may have up to 50 meV left. The size correction (after Kumagai and Oba) uses a static permittivity of 12.7 to 18.4 by axis. Of two sites it is on the one that is lowest at a charge of −2, by 0.03 eV in PBEsol. Its other charges were started only there, and on another site its levels may differ.", "VASP then ran HSE06 on seven of the defect's structures and on the perfect cell, with the atoms held. Those are the states that were stable in r²SCAN or might become so, and the hybrid hasn't tested any other charge. The valence-band top is the perfect cell's highest level, moved by r²SCAN's step from its k-point to the true top, and the gap of 4.0 eV is HSE06's by our DFT code. These values leave out spin–orbit coupling, which narrows the ground state's gap by 0.03 eV.", "As the Fermi level rises through the gap, the defect's charge goes from +2 to +1, then −2. (+2/+1) lies 1.09 eV above the valence-band top and 2.96 eV below the conduction-band bottom. (+1/−2) lies 1.34 eV above the valence-band top and 2.70 eV below the conduction-band bottom. It takes more than one electron at once (negative U), and there the charge 0 lies 0.34 eV higher and −1 lies 0.09 eV higher.", "Counting from the valence-band top, the study from r²SCAN's energies, in the same gap, has (+2/−1) at 1.03 eV; (−1/−2) at 1.32 eV. That study's energy at a charge of −1 isn't plain r²SCAN's, whose self-interaction tends to spread a carrier. The trapped hole's energy is taken from its orbital, as calculated in the same structure without that carrier.", "At a charge of −2, its 5 nearest O (at first 1.96 to 2.36 Å away) move by 0.2 to 0.5 Å outwards. At a charge of +1, with one unpaired electron and 93% of the atoms' spin on two O, one O atom nearby moves 1.1 Å, and then has 1 O at 1.34 Å, while one other O atom moves 0.8 Å. At a charge of +2, with two unpaired electrons and 88% of the atoms' spin on two O, one O atom nearby moves 2.0 Å, into the empty site, and then has 1 O at 1.25 Å.", "At a charge of +2, HSE06 leaves a force of 1.6 eV/Å, net of any in the perfect cell, on an atom, so that state might gain up to some tenths of an eV by relaxing. With self-interaction taken out, the study in r²SCAN traps a hole 1.32 eV from the valence-band top, at a charge of −1. Methods can differ by half an eV or more on such a carrier, even on one structure.", "The study in r²SCAN has these doubts, which the hybrid hasn't tested. With the Fermi level at the valence-band top, Bi on Zn's site and a distant vacancy of Bi together cost 1.5 eV less, so there this vacancy may turn into such a pair. With the Fermi level at the valence-band top, V on Zn's site and a distant vacancy of V together cost 2.1 eV less, so there this vacancy may turn into such a pair.", "The remaining notes are on the crystal's structure and ground state.", "Without spin–orbit coupling, a wide gap in r²SCAN of an oxide of Bi is typically within about 10% of the measured edge of absorption."]}, "run_times": {"this_property": ["Our DFT code, r²SCAN single point (20 atoms, 36 k-points): 10 s on 4 vCPUs (Intel Xeon Platinum 8488C).", "Our DFT code, HSE06 single point with band energies (20 atoms, 30 k-points, bands at 5 k-points): 3.4 min on 16 vCPUs (Intel Xeon).", "Our DFT code, r²SCAN single point with band energies (20 atoms, 80 k-points, bands at 4 k-points): 7 s on 16 vCPUs (Intel Xeon).", "Our DFT code, r²SCAN DFPT Γ-point phonons, permittivity and Born charges with their ground state (20 atoms, 36 k-points, further k-points of its own for the field's response): 37 s on 16 vCPUs (AMD EPYC).", "pydefect, finite-size charge corrections, 57 runs: 2 to 5 s each on 4 vCPUs, summing to 2.2 min.", "Its runs, timed or not, include those on the perfect crystal, and the semilocal search for the defect's structures."]}}